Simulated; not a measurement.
{"formula": "SrCaLa2S4", "space_group": "P2/m", "property": "relaxed structure and formation energy", "method": {"name": "r²SCAN+rVV10", "program": "dft"}, "notes": ["A learned potential took the relaxation's first steps, and DFT finished it. No distortion of lower symmetry was looked for, except any that an order of spins or orbitals brings, so the crystal may be unstable against one.", "The hull is built from a list of measured and predicted phases of these elements, in the same method. Most of those were relaxed by a learned potential and then loosely by DFT, which in a few left the potential's cell as it was.", "The states at the Fermi level are averaged over about 0.1 eV.", "A label such as La1 counts that element's sites, in the structure's order.", "Our list of phases has no other structure of this formula, so none was compared."], "structure": {"cell": {"a": 7.134, "b": 4.114, "c": 7.228, "beta": 109.2}, "sites": [["Sr", "1a", 0, 0, 0], ["Ca", "1e", 0.5, 0.5, 0], ["La", "1f", 0, 0.5, 0.5], ["La", "1g", 0.5, 0, 0.5], ["S", "2m", 0.2589, 0, 0.7571], ["S", "2n", 0.2556, 0.5, 0.2479]], "relaxed_in": "r²SCAN+rVV10", "before_relaxation": {"source": "a calculated one from the Alexandria database", "space_group": "P2/m", "cell": {"a": 7.165, "b": 4.135, "c": 7.261, "beta": 109.17}, "sites": [["Sr", "1a", 0, 0, 0], ["Ca", "1e", 0.5, 0.5, 0], ["La", "1f", 0, 0.5, 0.5], ["La", "1g", 0.5, 0, 0.5], ["S", "2m", 0.2581, 0, 0.7552], ["S", "2n", 0.2561, 0.5, 0.2497]]}}, "values": {"formation_energy_eV_per_atom": -2.414, "energy_above_hull_meV_per_atom": 63, "cohesive_energy_eV_per_atom": 5.53, "band_gap_eV": 0.0, "states_at_fermi_level_per_eV_per_atom": 0.41, "unenhanced_sommerfeld_coefficient_mJ_per_K2_per_mol_of_atoms": 0.96, "density_g_per_cm3": 4.42, "volume_Å3_per_atom": 25.04, "magnetic_order": "none", "dimensions_of_bonding": 3, "is_polar": false, "nearest_neighbours_Å": {"Ca–S": 2.88, "La–S": 2.92, "Sr–S": 2.94}, "neighbours": {"Sr": "6 S at 2.94 Å [SrS₆ octahedron]", "Ca": "6 S at 2.88 Å [CaS₆ octahedron]", "La1": "6 S at 2.97 Å [LaS₆ octahedron]", "La2": "6 S at 2.92 Å [LaS₆ octahedron]", "S1": "2 Ca at 2.88 Å, 3 La (1 at 2.92 and 2 at 2.97 Å) and 1 Sr at 2.94 Å", "S2": "1 Ca at 2.88 Å, 3 La (2 at 2.92 and 1 at 2.97 Å) and 2 Sr at 2.94 Å"}, "lowest_mixture_of_other_formulas": [{"formula": "LaS", "space_group": "Fm-3m", "share_of_atoms": 0.5, "formation_energy_eV_per_atom": -2.466, "structure_is_from": "the Materials Project"}, {"formula": "CaS", "space_group": "Fm-3m", "share_of_atoms": 0.25, "formation_energy_eV_per_atom": -2.485, "structure_is_from": "the Materials Project"}, {"formula": "SrS", "space_group": "Fm-3m", "share_of_atoms": 0.25, "formation_energy_eV_per_atom": -2.489, "structure_is_from": "the Materials Project"}], "energy_above_that_mixture_meV_per_atom": 63}, "notes_on_the_results": {"notes": ["Through its 6 S, Sr shares edges with 2 Sr, 4 Ca and 6 La, and corners with 6 La. Through its 6 S, Ca shares edges with 4 Sr, 2 Ca and 6 La, and corners with 6 La. Through its 6 S, La1 shares edges with 4 Sr, 2 Ca and 6 La, and corners with 6 Ca. Through its 6 S, La2 shares edges with 2 Sr, 4 Ca and 6 La, and corners with 6 Sr.", "The formation energy is relative to fcc Sr (ferromagnetic in r²SCAN+rVV10, unlike the real metal; the moments lower that metal by about 8 meV per Sr atom), fcc Ca, double hcp La and orthorhombic S₈.", "No lower state came from starting with parallel or opposed spins."], "on_the_method": {"known_error": "On compounds with a large volume per atom in our tests, it missed measured formation enthalpies by 0.06 eV per atom and volumes by 1.7% on average. Its competing phases and elements may have used any of our builds. Put on one zero, their energies agreed within 0.13 meV per atom in nine of ten, but about one magnetic run in fifty ended in another state."}}, "run_times": {"relaxation_and_ground_state": ["The learned potential PET-MAD, first guess at the structure, which DFT may not use (8 atoms): 10 s on 4 vCPUs (AMD EPYC).", "r²SCAN+rVV10 single point, 5 runs (8 atoms): from 9 s (180 k-points, light settings) to 13 s (48 k-points, spin-polarised) on 4 vCPUs (AMD EPYC), summing to 55 s.", "r²SCAN+rVV10 single point, 9 runs: from 9 s (8 atoms, 168 k-points, spin-polarised, light settings) to 14 s (16 atoms, 96 k-points, spin-polarised, light settings) on 16 vCPUs (AMD EPYC), summing to 96 s.", "r²SCAN+rVV10 relaxation (8 atoms, 200 k-points, 5 steps): 12 s on 16 vCPUs (AMD EPYC).", "r²SCAN+rVV10 single point with band energies (8 atoms, 240 k-points, bands at 324 k-points): 14 s on 16 vCPUs (AMD EPYC).", "Together these used 37 vCPU-minutes."]}}